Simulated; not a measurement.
{"formula": "FeNi5Pd6", "space_group": "P2/m", "property": "plasma frequency and Fermi velocity", "method": {"name": "r²SCAN", "program": "The DFT code and BoltzTraP2 26.3.1", "known_error": "In our tests on 28 metals, its plasma frequencies missed the measured ones by 13% in the median and were mostly too high, most of all in the magnets Fe and FeSn, at 1.7 and 2.6 times the measured."}, "notes": ["BoltzTraP2 interpolated the bands from 15810 irreducible k-points. The sums over the Fermi surface are at 300 K, without spin–orbit coupling. The plasma frequency is Drude's, unscreened. All electrons are taken to have one mean free path λ, which isn't calculated. Correlations that make electrons heavier are left out.", "These are the figures of the magnetic order that is given, and can change much with that order.", "The remaining notes are on the crystal's structure and ground state.", "r²SCAN puts the magnetic metals Cr, Fe and Co too low in energy beside many of their compounds, so one that has been made can seem unstable, most of all where that element is among its competing phases.", "r²SCAN can give a metal moments that are too large, or that the real one lacks, and can choose the wrong order."], "caution": "The crystal's structure or ground state is in some doubt; see the notes after the results.", "structure": {"cell": {"a": 4.484, "b": 5.405, "c": 6.474, "beta": 93.2}, "sites": [["Fe", "1a", 0, 0, 0], ["Ni", "1b", 0, 0.5, 0], ["Ni", "2m", 0.3309, 0, 0.6676], ["Ni", "2n", 0.3301, 0.5, 0.6698], ["Pd", "2j", 0.5, 0.2503, 0], ["Pd", "4o", 0.1684, 0.2506, 0.3339]], "relaxed_in": "r²SCAN", "starting_structure": "a calculated one from the Alexandria database"}, "values": {"plasma_frequency_eV": 5.54, "rms_fermi_velocity_1e5_m_per_s": 3.95, "resistivity_times_mean_free_path_1e-16_ohm_m2": 9.5, "lowest_plasma_frequency_eV": 5.41, "highest_plasma_frequency_eV": 5.63, "resistivity_times_mean_free_path_along_best_axis_1e-16_ohm_m2": 8.83, "resistivity_times_mean_free_path_along_worst_axis_1e-16_ohm_m2": 10.5, "spin_polarisation_of_current_percent": 65}, "ground_state": {"method": "r²SCAN", "program": "dft", "energy_above_hull_meV_per_atom": 62, "magnetic_order": "ferromagnetic"}, "notes_on_the_results": {"notes": ["The plasma frequency is 5.63 eV along b, 5.59 at 18° from [10−1] and 5.41 at 2° from [101], with a root mean square of 5.54.", "The resistivity times λ is 8.83 × 10⁻¹⁶ Ω m² along b, 9.30 at 22° from [10−1] and 10.5 along [101], with a harmonic mean of 9.50.", "The mean plasma frequency is 5.04 eV for the majority spin and 2.31 eV for the minority spin, which add in squares. In these sums the two spins have 0.13 and 0.85 states per eV and atom, with root-mean-square velocities of 9.69 and 1.77 × 10⁵ m/s. With one relaxation time, the current's spin polarisation is 65%, in favour of the majority spin.", "The remaining notes are on the crystal's structure and ground state.", "A non-collinear magnetic order, of which none was calculated, is likely to be lower."]}, "run_times": {"this_property": ["r²SCAN single point with band energies, 95 runs (12 atoms, 550 k-points, spin-polarised): from 37 s (bands at 317 k-points) to 2.3 min (bands at 316 k-points) on 16 vCPUs, summing to 1.8 h.", "BoltzTraP2, band interpolation and Boltzmann transport, 4 runs (12 atoms): from 24 s (22 bands, 144 irreducible k-points) to 83 s (23 bands, 2,709 irreducible k-points) on 4 vCPUs (AMD EPYC), summing to 3.0 min.", "BoltzTraP2, band interpolation and Boltzmann transport, 2 runs (12 atoms, 23 bands): 3.6 min (7,572 irreducible k-points) and 16 min (15,810 irreducible k-points) on 32 vCPUs (Intel Xeon).", "Together these used 40 vCPU-hours."]}}